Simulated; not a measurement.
{"formula": "TiS2", "space_group": "P-3m1", "property": "relaxed structure and ground state", "method": {"name": "r²SCAN", "program": "VASP 6.6.1", "in_general": "The crystal is relaxed with density functional theory in VASP, a plane-wave PAW code, using r²SCAN, a meta-GGA functional, with spin. DFT starts from a learned potential's guess (PET-MAD or PET-OMat) where that lies near the starting structure, and from the starting structure too where the guess goes far. A few collinear magnetic orders are tried wherever a moment survives, and the relaxation keeps the starting symmetry unless such an order lowers it. All this is at 0 K, for perfectly ordered crystals, without zero-point energy, spin–orbit coupling, a Hubbard U or long-range dispersion forces. VASP gives the energies, forces and stresses, and our own optimiser moves the atoms and the cell, with the stress corrected for the finite cutoff."}, "structure": {"cell": {"a": 3.424, "c": 5.969}, "sites": [["Ti", "1a", 0, 0, 0], ["S", "2d", "1/3", "2/3", 0.2347]], "relaxed_in": "r²SCAN", "starting_structure": "a measured one from the Crystallography Open Database", "before_relaxation": {"space_group": "P-3m1", "cell": {"a": 3.412, "c": 5.695}, "sites": [["Ti", "1a", 0, 0, 0], ["S", "2d", "1/3", "2/3", 0.25]]}}, "values": {"volume_Å3_per_atom": 20.2, "density_g_per_cm3": 3.07, "formation_energy_eV_per_atom": -1.503, "cohesive_energy_eV_per_atom": 5.01, "band_gap_eV": 0.22, "least_direct_gap_eV": 0.64, "magnetic_order": "none"}, "measured": ["Measured at an unlisted temperature: a = 3.412 Å and c = 5.695 Å (Ehrlich, Zeitschrift für anorganische und allgemeine Chemie 260, 1, 1949; COD 1537865). The relaxed volume is 5.5% larger. In the measured cell, the relaxed fractional coordinates put every atom within 0.09 Å of its measured place."], "notes_on_the_results": {"notes": ["Relaxed TiS₂: space group P-3m1, 3 atoms in the primitive cell, 20.20 Å³ per atom, 3.07 g/cm³", "Neighbours: Ti has 6 S at 2.42 Å [TiS₆ octahedron]. S has 3 Ti at 2.42 Å. The shortest Ti–Ti distance is 3.42 Å.", "The strongest bonds, judged by their lengths, form layers, and the shortest contact between those is S–S at 3.73 Å.", "Formation energy: −1.503 eV per atom, from ω-Ti (space group P6/mmm, lower in r²SCAN than its usual form) and orthorhombic S₈ (space group Fddd).", "Cohesive energy: 5.01 eV per atom, from free atoms. The elements' own are Ti 4.67, S 2.93. These all leave out spin–orbit coupling, which usually lowers a free atom's energy more than a bound one's, and so would probably lower the crystal's cohesive energy by up to about 0.03 eV per atom.", "Magnetism: no moments. No lower state came from starting with parallel or opposed spins.", "Band gap (r²SCAN): 0.22 eV, indirect, from Γ to L. The least direct gap is 0.64 eV, at Γ."]}, "run_times": {"this_calculation": ["VASP, r²SCAN single point, 5 runs: from 22 s (3 atoms, 196 k-points, light settings) to 1.8 min (6 atoms, 96 k-points, spin-polarised, light settings) on 4 vCPUs (AMD EPYC), summing to 3.5 min.", "The learned potential PET-OMat, finite-difference Hessian to precondition DFT's relaxation, 2 runs (3 atoms): 7 to 11 s each on 4 vCPUs.", "VASP, r²SCAN relaxation, 2 runs (3 atoms): 79 s (375 k-points, 3 steps) and 2.2 min (196 k-points, 6 steps) on 4 vCPUs.", "VASP, r²SCAN single point with band energies (3 atoms, 375 k-points, bands at 260 k-points): 98 s on 4 vCPUs (AMD EPYC).", "Together these used 36 vCPU-minutes."]}}